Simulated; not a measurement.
{"formula": "Ta2CoIrSn2", "space_group": "Pm", "property": "relaxed structure and formation energy", "method": {"name": "r²SCAN", "program": "dft", "known_error": "On alloys and other crystals with few anions or none in our tests, it missed measured formation enthalpies by 0.05 eV per atom and volumes by 1.5% on average. Its competing phases and elements may have used any of our builds. Put on one zero, their energies agreed within 0.13 meV per atom in nine of ten, but about one magnetic run in fifty ended in another state."}, "notes": ["A learned potential took the relaxation's first steps, and DFT finished it. No distortion of lower symmetry was looked for, except any that an order of spins or orbitals brings, so the crystal may be unstable against one.", "The values with spin–orbit coupling rest on a further run, with no atom moved. All the others leave it out.", "The hull is built from a list of measured and predicted phases of these elements, in the same method. Most of those were relaxed by a learned potential and then loosely by DFT, which in a few left the potential's cell as it was.", "In our tests the cohesive energies of 22 transition metals missed by 0.4 eV per atom on average, and a compound carries its elements' errors in proportion.", "A label such as Ta1 counts that element's sites, in the structure's order.", "Our list of phases has no other structure of this formula, so none was compared.", "r²SCAN puts the magnetic metals Cr, Fe and Co too low in energy beside many of their compounds, so one that has been made can seem unstable, most of all where that element is among its competing phases. In our tests, the formation energies of CoSb, Co₂P, Zr₂Co, HfCo₂, FeGe, FeSi and Cr₃Si lay about 0.1 to 0.2 eV per atom above measured ones, but those of Pt's alloys with Cr or Fe (CrPt₃, FePt, FePt₃ and Fe₃Pt) lay about as far below.", "In an intermetallic compound, boride, carbide or silicide of a transition metal, the gap in r²SCAN can be too wide as well as too narrow.", "With spin–orbit coupling a gap in r²SCAN is usually too narrow, so it needn't be nearer the real one than the gap without."], "caution": "Some of these results are doubtful; see the notes after them.", "structure": {"cell": {"a": 7.437, "b": 4.284, "c": 14.217, "beta": 99.85}, "sites": [["Ta", "1a", 0, 0, 0], ["Ta", "1a", 0.243, 0, 0.7491], ["Ta", "1a", 0.4911, 0, 0.49], ["Ta", "1a", 0.7519, 0, 0.2496], ["Ta", "1b", 0.2416, 0.5, 0.2491], ["Ta", "1b", 0.4888, 0.5, 0.9974], ["Ta", "1b", 0.7439, 0.5, 0.7468], ["Ta", "1b", 0.9935, 0.5, 0.4897], ["Co", "1a", 0.0589, 0, 0.187], ["Co", "1a", 0.3045, 0, 0.9361], ["Co", "1a", 0.8079, 0, 0.4301], ["Co", "1b", 0.3045, 0.5, 0.4297], ["Ir", "1a", 0.5546, 0, 0.6819], ["Ir", "1b", 0.0558, 0.5, 0.6827], ["Ir", "1b", 0.558, 0.5, 0.1858], ["Ir", "1b", 0.8077, 0.5, 0.9363], ["Sn", "1a", 0.1207, 0, 0.3709], ["Sn", "1a", 0.3593, 0, 0.1206], ["Sn", "1a", 0.6079, 0, 0.8742], ["Sn", "1a", 0.8655, 0, 0.6114], ["Sn", "1b", 0.1293, 0.5, 0.8755], ["Sn", "1b", 0.3648, 0.5, 0.6117], ["Sn", "1b", 0.6214, 0.5, 0.3764], ["Sn", "1b", 0.8821, 0.5, 0.1273]], "relaxed_in": "r²SCAN", "before_relaxation": {"source": "a calculated one from the Open Quantum Materials Database", "space_group": "Pm", "cell": {"a": 7.481, "b": 4.309, "c": 14.306, "beta": 99.83}, "sites": [["Ta", "1a", 0, 0, 0], ["Ta", "1a", 0.2439, 0, 0.7494], ["Ta", "1a", 0.4912, 0, 0.4904], ["Ta", "1a", 0.7513, 0, 0.2497], ["Ta", "1b", 0.2416, 0.5, 0.2493], ["Ta", "1b", 0.4898, 0.5, 0.9977], ["Ta", "1b", 0.7448, 0.5, 0.7471], ["Ta", "1b", 0.9936, 0.5, 0.4901], ["Co", "1a", 0.0587, 0, 0.1871], ["Co", "1a", 0.3054, 0, 0.9362], ["Co", "1a", 0.8077, 0, 0.4305], ["Co", "1b", 0.3044, 0.5, 0.4301], ["Ir", "1a", 0.5555, 0, 0.6823], ["Ir", "1b", 0.0566, 0.5, 0.6832], ["Ir", "1b", 0.5578, 0.5, 0.186], ["Ir", "1b", 0.8085, 0.5, 0.9364], ["Sn", "1a", 0.1204, 0, 0.3712], ["Sn", "1a", 0.3589, 0, 0.1206], ["Sn", "1a", 0.6088, 0, 0.8744], ["Sn", "1a", 0.8662, 0, 0.6118], ["Sn", "1b", 0.1303, 0.5, 0.8759], ["Sn", "1b", 0.3655, 0.5, 0.612], ["Sn", "1b", 0.6212, 0.5, 0.3768], ["Sn", "1b", 0.8822, 0.5, 0.1275]]}}, "values": {"formation_energy_eV_per_atom": -0.414, "energy_above_hull_meV_per_atom": 21, "cohesive_energy_eV_per_atom": 6.13, "band_gap_eV": 1.17, "gap_is_direct": false, "least_direct_gap_eV": 1.2, "density_g_per_cm3": 12.66, "volume_Å3_per_atom": 18.6, "magnetic_order": "none", "formation_energy_with_spin_orbit_eV_per_atom": -0.415, "band_gap_with_spin_orbit_eV": 1.06, "least_direct_gap_with_spin_orbit_eV": 1.13, "dimensions_of_bonding": 3, "is_polar": true, "nearest_neighbours_Å": {"Ta–Co": 2.53, "Co–Sn": 2.54, "Ta–Ir": 2.63}, "neighbours": {"Ta1, Ta4 and Ta6": "2 Co at 2.53 to 2.62 Å, 2 Ir at 2.64 to 2.66 Å and 6 Sn at 2.92 to 3.18 Å", "Ta2": "1 Co at 2.62 Å, 3 Ir (2 at 2.64 and 1 at 2.65 Å) and 6 Sn (1 at 2.98, 2 at 3.01 and 3 at 3.14 Å)", "Ta3 and Ta8": "3 Co at 2.60 to 2.64 Å, 1 Ir at 2.69 to 2.70 Å and 6 Sn at 2.95 to 3.01 Å", "Ta5": "3 Co (1 at 2.53 and 2 at 2.61 Å), 1 Ir at 2.66 Å and 6 Sn at 2.93 to 3.08 Å", "Ta7": "4 Ir (1 at 2.63, 2 at 2.64 and 1 at 2.65 Å) and 6 Sn (2 at 3.09, 2 at 3.12 and 2 at 3.13 Å)", "Co1, Co2, Co3 and Co4": "4 Sn at 2.54 to 2.61 Å and 4 Ta at 2.53 to 2.64 Å", "Ir1, Ir2, Ir3 and Ir4": "4 Ta at 2.63 to 2.70 Å and 4 Sn at 2.66 to 2.70 Å", "Sn1": "4 Co (1 at 2.58, 2 at 2.60 and 1 at 2.61 Å) and 6 Ta (4 at 2.98 and 2 at 2.99 Å)", "Sn2, Sn5 and Sn8": "2 Co at 2.57 to 2.58 Å, 2 Ir at 2.68 to 2.70 Å and 6 Ta at 2.92 to 3.18 Å", "Sn3, Sn4 and Sn6": "1 Co at 2.54 to 2.56 Å, 3 Ir at 2.66 to 2.69 Å and 6 Ta at 2.98 to 3.15 Å", "Sn7": "3 Co (2 at 2.59 and 1 at 2.60 Å), 1 Ir at 2.67 Å and 6 Ta (3 at 2.95, 2 at 3.06 and 1 at 3.08 Å)"}, "lowest_mixture_of_other_formulas": [{"formula": "TaCoSn", "space_group": "F-43m", "share_of_atoms": 0.5, "formation_energy_eV_per_atom": -0.248, "structure_is_by_analogy": true}, {"formula": "TaIrSn", "space_group": "F-43m", "share_of_atoms": 0.5, "formation_energy_eV_per_atom": -0.62, "structure_is_by_analogy": true}], "energy_above_that_mixture_meV_per_atom": 21}, "notes_on_the_results": {"notes": ["The formation energy is relative to bcc Ta, ferromagnetic fcc Co (lower in r²SCAN than its usual form), fcc Ir and grey Sn.", "No moments survive from a start with parallel spins.", "The band gap is indirect, from Γ to the zone-boundary point k = (0.5, 0.5, −0.5). The least direct gap lies at the zone-boundary point k = (0.5, 0.5, −0.5). Here k is in the reciprocal axes of the conventional cell.", "Its band edges weren't searched for again with spin–orbit coupling, so its gap with that may be too wide."]}, "run_times": {"relaxation_and_ground_state": ["The learned potential PET-OMat, first guess at the structure, which DFT may not use (24 atoms): 11 s on 4 vCPUs (AMD EPYC).", "r²SCAN single point, 2 runs (24 atoms): 17 s (24 k-points, spin-polarised) and 17 s (100 k-points) on 16 vCPUs (AMD EPYC).", "r²SCAN single point (24 atoms, 18 k-points): 24 s on 4 vCPUs (Intel Xeon).", "r²SCAN relaxation (24 atoms, 24 k-points, 5 steps): 19 s on 16 vCPUs (AMD EPYC).", "r²SCAN single point with band energies, 2 runs (24 atoms, 24 k-points): 23 s (bands at 28 k-points) and 29 s (bands at 73 k-points) on 16 vCPUs (AMD EPYC).", "r²SCAN single point with band energies (24 atoms, 24 k-points, bands at 11 k-points): 46 s on 4 vCPUs (Intel Xeon).", "r²SCAN+SOC single point with band energies (24 atoms, 18 k-points, bands at 10 k-points): 39 s on 16 vCPUs (AMD EPYC).", "Together these used 44 vCPU-minutes."]}}